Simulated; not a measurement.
{"formula": "Y4CoPt", "space_group": "C2/c", "property": "relaxed structure and formation energy", "method": {"name": "r²SCAN", "program": "dft", "known_error": "On magnetic metals in our tests, it missed measured formation enthalpies by 0.08 eV per atom and volumes by 2% on average. Its competing phases and elements may have used any of our builds. Put on one zero, their energies agreed within 0.13 meV per atom in nine of ten, but about one magnetic run in fifty ended in another state."}, "notes": ["A learned potential took the relaxation's first steps, and DFT finished it. No distortion of lower symmetry was looked for, except any that an order of spins or orbitals brings, so the crystal may be unstable against one.", "The values with spin–orbit coupling rest on a further run, with no atom moved and the spins started along c. All the others leave it out.", "The hull is built from a list of measured and predicted phases of these elements, in the same method. Most of those were relaxed by a learned potential and then loosely by DFT, which in a few left the potential's cell as it was.", "In our tests the cohesive energies of 22 transition metals missed by 0.4 eV per atom on average, and a compound carries its elements' errors in proportion.", "The states at the Fermi level are averaged over about 0.1 eV.", "A label such as Y1 counts that element's sites, in the structure's order.", "The formation energy is relative to hcp Y (ferromagnetic in r²SCAN, unlike the real metal; the moments lower that metal by about 40 meV per Y atom), ferromagnetic fcc Co (lower in r²SCAN than its usual form) and fcc Pt.", "Our list of phases has no other structure of this formula, so none was compared.", "r²SCAN puts the magnetic metals Cr, Fe and Co too low in energy beside many of their compounds, so one that has been made can seem unstable, most of all where that element is among its competing phases. In our tests, the formation energies of CoSb, Co₂P, Zr₂Co, HfCo₂, FeGe, FeSi and Cr₃Si lay about 0.1 to 0.2 eV per atom above measured ones, but those of Pt's alloys with Cr or Fe (CrPt₃, FePt, FePt₃ and Fe₃Pt) lay about as far below.", "r²SCAN can give a metal moments that are too large, or that the real one lacks, and can choose the wrong order."], "values": {"formation_energy_eV_per_atom": -0.479, "energy_above_hull_meV_per_atom": 64, "cohesive_energy_eV_per_atom": 4.96, "band_gap_eV": 0.0, "states_at_fermi_level_per_eV_per_atom": 0.67, "unenhanced_sommerfeld_coefficient_mJ_per_K2_per_mol_of_atoms": 1.59, "density_g_per_cm3": 6.66, "volume_Å3_per_atom": 25.35, "magnetic_order": "antiferromagnetic", "kind_of_order_is_decided_in_this_method": true, "net_moment_μB_per_formula_unit": 0.0, "formation_energy_with_spin_orbit_eV_per_atom": -0.474, "band_gap_with_spin_orbit_eV": 0.0, "states_at_fermi_level_with_spin_orbit_per_eV_per_atom": 0.68, "dimensions_of_bonding": 3, "is_polar": false, "nearest_neighbours_Å": {"Y–Co": 2.8, "Y–Pt": 2.89}, "neighbours": {"Y1": "2 Co at 2.94 Å, 2 Pt at 2.94 and 3.07 Å and 8 Y at 3.35 to 3.73 Å", "Y2": "2 Co at 2.80 and 2.83 Å, 2 Pt at 2.89 and 3.11 Å and 9 Y at 3.35 to 3.73 Å", "Co": "8 Y (2 at 2.80, 2 at 2.83 and 4 at 2.94 Å) and 2 Co at 3.16 Å", "Pt": "8 Y at 2.89 to 3.11 Å"}, "lowest_mixture_of_other_formulas": [{"formula": "Y3Pt", "space_group": "Pnma", "share_of_atoms": 0.667, "formation_energy_eV_per_atom": -0.756, "structure_is_from": "the Materials Project"}, {"formula": "YCo", "space_group": "R-3m", "share_of_atoms": 0.333, "formation_energy_eV_per_atom": -0.116, "structure_is_from": "the Materials Project"}], "energy_above_that_mixture_meV_per_atom": 64}, "structure": {"cell": {"a": 8.892, "b": 13.054, "c": 6.318, "beta": 123.96}, "sites": [["Y", "8f", 0.1267, 0.1758, 0.0989], ["Y", "8f", 0.2032, 0.438, 0.2706], ["Co", "4e", 0, 0.9999, 0.25], ["Pt", "4e", 0, 0.6353, 0.25]], "relaxed_in": "r²SCAN", "before_relaxation": {"source": "a calculated one from the Alexandria database", "space_group": "C2/c", "cell": {"a": 8.845, "b": 13.231, "c": 6.241, "beta": 124.07}, "sites": [["Y", "8f", 0.1271, 0.18, 0.1004], ["Y", "8f", 0.2095, 0.4402, 0.2815], ["Co", "4e", 0, 0.9971, 0.25], ["Pt", "4e", 0, 0.6368, 0.25]]}}, "run_times": {"relaxation_and_ground_state": ["The learned potential PET-OMat, first guess at the structure, which DFT may not use (12 atoms): 14 s on 4 vCPUs (AMD EPYC).", "r²SCAN single point (12 atoms, 36 k-points, spin-polarised): 31 s on 4 vCPUs (Intel Xeon).", "r²SCAN single point, 16 runs: from 6 s (12 atoms, 175 k-points, light settings) to 2.8 min (24 atoms, 160 k-points, spin-polarised) on 16 vCPUs, summing to 15 min.", "r²SCAN relaxation, 2 runs (spin-polarised, 5 steps): 46 s (12 atoms, 120 k-points) and 1.7 min (24 atoms, 60 k-points) on 16 vCPUs (Intel Xeon).", "r²SCAN single point with band energies (24 atoms, 160 k-points, bands at 148 k-points, spin-polarised): 2.3 min on 16 vCPUs (AMD EPYC).", "r²SCAN single point with density of states (24 atoms, 40 k-points, 320-point k-mesh for the density of states, spin-polarised): 2.6 min on 16 vCPUs (Intel Xeon).", "r²SCAN+SOC single point with density of states (24 atoms, 40 k-points, 320-point k-mesh for the density of states): 13 min on 16 vCPUs (Intel Xeon).", "Together these used 9.3 vCPU-hours."]}}